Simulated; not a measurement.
{"formula": "MgHfFe4", "space_group": "F-43m", "property": "orbital make-up of the electronic states", "method": {"name": "r²SCAN, with Löwdin's projections of the states", "program": "our DFT code", "known_error": "In our tests on 61 crystals, our DFT code and VASP agreed within 0.05 eV on a centre and 1 point on a share nine times in ten, but another choice of orbitals often changes a share by 10 to 60% of itself, and typically moves a centre by 0.1 eV, or by 0.3 for an early metal's d and 0.7 for a metal's p."}, "notes": ["Our DFT code projects the states on free atoms' orbitals, made orthogonal by Löwdin's method, and our own script averages over energy, so counts and shares are approximate.", "A shell's centre is the mean energy of the middle 80% of its filled states, over all its element's atoms, and its marks are the means around their 10% and 90% points. Its count includes its share of the bonds, so a formally empty shell has one too.", "Energies are from the Fermi level, and states are counted down to −12 eV, or −17 for Hf 5d. A shell may have gaps between its marks, so its centre is a mean and needn't be a level. Weight in a distant band can pull a mark far out, and the centre too.", "Densities of states are of both spins, and are converged to about 5%, except beside narrow peaks and in dips. Those at the Fermi level are averaged over about 0.1 eV, so beside a steep edge they take in its tail.", "The rest of the states lies in shells that aren't named, such as most elements' outer s, or in no orbital, as between the atoms. Most metals' empty p shells aren't projected on, so their neighbours' counts and shares take in part of that weight.", "These states are calculated without spin–orbit coupling, which would split Hf 5d.", "The remaining notes are on the crystal's structure and ground state.", "r²SCAN puts the magnetic metals Cr, Fe and Co too low in energy beside many of their compounds, so one that has been made can seem unstable, most of all where that element is among its competing phases.", "r²SCAN can give a metal moments that are too large, or that the real one lacks, and can choose the wrong order."], "values": {"filled_shells": {"Hf 5d": {"electrons_per_atom": 3.4, "centre_eV": -2.18, "lower_mark_eV": -4.4, "upper_mark_eV": -0.5}, "Fe 3d": {"electrons_per_atom": 6.8, "centre_eV": -2.29, "lower_mark_eV": -4.0, "upper_mark_eV": -0.7}}, "states_at_the_fermi_level_per_eV_per_atom": 1.23, "mean_states_per_eV_per_atom_in_ranges_from_the_fermi_level": {"−1.5 to 0 eV": 1.24, "−0.3 to 0 eV": 0.84, "0 to 0.3 eV": 0.77, "0 to 1.5 eV": 0.6}, "shares_at_the_fermi_level_percent": {"Fe 3d": 68, "Hf 5d": 13, "the rest": 18}, "states_at_the_fermi_level_per_eV_per_atom_of_its_element": {"Hf 5d": 0.99, "Fe 3d": 1.26}}, "structure": {"cell": {"a": 6.99}, "sites": [["Mg", "4a", 0, 0, 0], ["Hf", "4c", 0.25, 0.25, 0.25], ["Fe", "16e", 0.624, 0.624, 0.624]], "relaxed_in": "r²SCAN", "starting_structure": "a calculated one from the Alexandria database"}, "ground_state": {"method": "r²SCAN", "program": "our DFT code", "energy_above_hull_meV_per_atom": 96, "magnetic_order": "ferrimagnetic"}, "notes_on_the_results": {"notes": ["Within 1.5 eV of the Fermi level the density of states, per eV and atom and averaged over about 0.1 eV, is highest (1.92) at the lower end of that range. Within 1.5 eV of the Fermi level it is lowest (0.42) at +0.80 eV."]}, "run_times": {"this_property": ["Our DFT code, r²SCAN single point with density of states (6 atoms, 9×9×9 k-mesh, 16×16×16 k-mesh for the density of states, spin-polarised): 2.0 min on 4 vCPUs (Intel Xeon)."]}}